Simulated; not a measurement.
{"formula": "Sc2Zn", "space_group": "Pnma", "property": "relaxed structure and formation energy", "method": {"name": "r²SCAN", "program": "dft", "known_error": "On alloys and other crystals with few anions or none in our tests, it missed measured formation enthalpies by 0.05 eV per atom and volumes by 1.5% on average. Its competing phases and elements may have used any of our builds. Put on one zero, their energies agreed within 0.13 meV per atom in nine of ten, but about one magnetic run in fifty ended in another state."}, "notes": ["A learned potential took the relaxation's first steps, and DFT finished it. No distortion of lower symmetry was looked for, except any that an order of spins or orbitals brings, so the crystal may be unstable against one.", "The hull is built from a list of measured and predicted phases of these elements, in the same method. Most of those were relaxed by a learned potential and then loosely by DFT, which in a few left the potential's cell as it was.", "In our tests the cohesive energies of 22 transition metals missed by 0.4 eV per atom on average, and a compound carries its elements' errors in proportion.", "The states at the Fermi level are averaged over about 0.1 eV.", "A label such as Sc1 counts that element's sites, in the structure's order.", "The formation energy is relative to hcp Sc (ferromagnetic in r²SCAN, unlike the real metal; the moments lower that metal by about 40 meV per Sc atom) and hcp Zn."], "values": {"formation_energy_eV_per_atom": -0.295, "energy_above_hull_meV_per_atom": 0, "cohesive_energy_eV_per_atom": 3.47, "band_gap_eV": 0.0, "states_at_fermi_level_per_eV_per_atom": 0.37, "unenhanced_sommerfeld_coefficient_mJ_per_K2_per_mol_of_atoms": 0.88, "density_g_per_cm3": 4.21, "volume_Å3_per_atom": 20.44, "magnetic_order": "none", "dimensions_of_bonding": 3, "is_polar": false, "nearest_neighbours_Å": {"Sc–Zn": 2.76}, "neighbours": {"Sc1": "5 Zn (1 at 2.83, 2 at 2.94 and 2 at 3.29 Å) and 8 Sc at 3.13 to 3.29 Å", "Sc2": "5 Zn (4 at 2.76 to 2.82 and 1 at 3.45 Å) and 8 Sc at 3.13 to 3.46 Å", "Zn": "10 Sc (7 at 2.76 to 2.94 and 3 at 3.29 to 3.45 Å)"}, "lowest_mixture_of_other_formulas": [{"formula": "ScZn", "space_group": "Pm-3m", "share_of_atoms": 0.667, "formation_energy_eV_per_atom": -0.407, "structure_is_from": "the Materials Project"}, {"formula": "Sc", "share_of_atoms": 0.333}], "energy_above_that_mixture_meV_per_atom": -24}, "structure": {"cell": {"a": 6.232, "b": 4.696, "c": 8.38}, "sites": [["Sc", "4c", 0.0178, 0.25, 0.2004], ["Sc", "4c", 0.1778, 0.25, 0.5746], ["Zn", "4c", 0.2297, 0.25, 0.9012]], "relaxed_in": "r²SCAN", "before_relaxation": {"source": "a calculated one from the Open Quantum Materials Database", "space_group": "Pnma", "cell": {"a": 6.218, "b": 4.696, "c": 8.442}, "sites": [["Sc", "4c", 0.0197, 0.25, 0.2014], ["Sc", "4c", 0.1759, 0.25, 0.573], ["Zn", "4c", 0.2256, 0.25, 0.8996]]}}, "notes_on_the_results": {"notes": ["Another structure of this formula, one built by analogy with a form of Sc₂Mg, in space group Cmcm, lies 44 meV per atom above the crystal.", "The relaxed crystal is itself among the listed phases, one from OQMD.", "No lower state came from starting with parallel or opposed spins."]}, "run_times": {"relaxation_and_ground_state": ["The learned potential PET-MAD, first guess at the structure, which DFT may not use (12 atoms): 13 s on 4 vCPUs (AMD EPYC).", "r²SCAN single point, 4 runs (12 atoms): from 13 s (200 k-points, light settings) to 20 s (54 k-points, spin-polarised) on 4 vCPUs (AMD EPYC), summing to 65 s.", "r²SCAN single point, 9 runs: from 10 s (12 atoms, 360 k-points) to 53 s (24 atoms, 5×5×5 k-mesh, spin-polarised, light settings) on 16 vCPUs (AMD EPYC), summing to 3.0 min.", "r²SCAN relaxation (12 atoms, 160 k-points, 5 steps): 14 s on 16 vCPUs (AMD EPYC).", "r²SCAN single point with band energies (12 atoms, 200 k-points, bands at 176 k-points): 11 s on 16 vCPUs (AMD EPYC).", "Together these used 60 vCPU-minutes."]}}